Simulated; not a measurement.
{"material": "amorphous SiO₂/largely crystalline HfO₂ with an oxide layer of 75% C and 25% Al", "family": "dipole layers between amorphous silica and largely crystalline hafnia", "design": {"dopant": "C", "codopant": "Al", "share": 25}, "added_cations_1e14_per_cm2": {"Al": 1.81, "C": 5.44}, "method": "Learned potentials made this structure. NEP89 quenched the two films, and PET-MAD relaxed them, and then, with every mass set to 25 u, melted the middle of the stack at 5000 K, held it at 3200 K for 4.5 ps, cooled it to 1400 K in 9 ps and then to 100 K, and relaxed it. r²SCAN at 500 eV (PAW, Γ point, dipole correction) then relaxed it for up to 12 steps, towards 0.12 eV/Å. Atoms tagged 0 stayed where the potentials put them, and those tagged 2 moved as one body. The undoped stacks' and crystalline oxides' values were calculated beforehand in the DFT code, with the same PAW files. A threshold shift is the vacuum step of a blank, which is the same stack with a layer of HfO₂, less this stack's. In trials with C alone, no chain of bonds joined the silica to the hafnia in 12 of 16 cells. The shift of such a cell is that of two separate faces with the oxide between them, and not of a bonded gate stack. About half of the carbon was free CO₂.", "check_against_measurements": "This method missed its check: for six elements, differences between mean shifts were 0.32 V off, where 0.25 was allowed and predicting no change gives 0.44. That supports a large change's direction, and not its size. The other quantities are unchecked. Measured with Al alone, in other stacks: +40 mV for each 10¹⁴/cm² (Suarez-Segovia et al., IEEE Electron Device Letters), and +0.12 V for 0.56 nm of its oxide (Zheng et al., IEEE Transactions on Electron Devices, 2022). No measured shift was compared for C.", "limits": "There is no silicon channel, gate metal or fixed charge, and the layer was put at the interface by hand. The potentials have no explicit long-range electrostatics. PET-MAD's energies favour large dipoles more than r²SCAN's do, so it probably exaggerates differences between layers. The slab's free faces can set its gap. The melt's height is fixed by an assumed volume for each oxide, which the added thickness mostly repeats.", "note": "This is one small glass. Its step scatters from glass to glass by 0.6 to 1.2 V, depending on the layer, so only the mean of many is a prediction. A state's shares are as the DFT code divides it among the atoms, and another division would give other shares.", "zero_of_the_shifts": "The blank only adds HfO₂ to HfO₂, which should shift nothing, yet its vacuum step lies 0.26 ± 0.05 V from that of the stack with no layer, for an unknown cause. So the zero of these shifts is unsure by about that much, and those from the blank were mostly more negative than the measured ones.", "threshold_shift_of_all_cells_V": {"mean": -0.354, "standard_error": 0.119, "cells": 121, "mean_from_the_stack_with_no_layer": -0.088}, "r2SCAN": {"vacuum_step_hafnia_less_silica_eV": -2.247, "slab_gap_eV": 3.233, "highest_filled_state_shares": {"O": 0.96, "Si": 0.01, "Hf": 0.0, "C": 0.03, "Al": 0.0}, "lowest_empty_state_shares": {"O": 0.41, "Si": 0.0, "Hf": 0.59, "C": 0.0, "Al": 0.0}, "threshold_shift_V": 0.319, "largest_force_left_eV_per_angstrom": 0.644, "dopants": {"Al": {"effective_coordination_number": 3.85, "oxygen_bond_angstrom": 1.757, "share_of_its_oxygens_on_Si": 0.14, "share_of_its_oxygens_on_Hf": 0.43}, "C": {"effective_coordination_number": 2.28, "oxygen_bond_angstrom": 1.199, "share_of_its_oxygens_on_Si": 0.07, "share_of_its_oxygens_on_Hf": 0.43}}, "Si_O_Si_bridges": 47, "oxygens_on_one_Si": 2, "O_O_bonds": 0}, "structure_from_the_learned_potentials": {"cell_angstrom": [10.5, 10.5, 30.0], "elements": "O O O O Si O O Si Si Si O O Si O O O O Si Si O O O O O Si Si O Si O O O O O Si Si Si O Si Si Si Si O O O O O O Si O O O O O O O O O O Si Si Si O O Si O O Si O O O Si O O O O O Hf O O Hf O O O O Hf O O O O O O O Hf O Hf O Hf O O Hf O O Hf Hf Hf Hf O Hf Hf O O Hf O O Hf O O O O O O Hf Hf O Hf O O O O O Hf Hf Hf O O Hf O Hf O O Hf O O O O C O C Al O C O O C O C O Al O O O O O C O O O", "tags": "10110100000110001001000101100101011111111000110110010101111011101001000121111222212212211111221112221112111221121212212121112112121222221221122211111111111111111111111", "positions_angstrom": [[2.638, 7.068, 9.903], [8.428, 9.501, 7.472], [1.191, 2.517, 9.723], [1.057, 6.33, 13.046], [6.46, 1.243, 5.996], [7.218, 6.618, 11.678], [7.334, 5.438, 5.713], [0.918, 10.482, 6.51], [5.293, 10.36, 8.241], [8.407, 6.592, 6.171], [3.147, 2.494, 6.079], [7.074, 3.839, 11.618], [6.612, 7.959, 10.997], [2.041, 4.934, 6.049], [6.105, 4.55, 7.963], [6.341, 0.931, 7.588], [5.221, 10.458, 9.83], [0.314, 2.493, 8.323], [7.405, 8.448, 8.168], [1.894, 10.027, 10.06], [0.814, 1.424, 7.232], [8.409, 8.034, 5.341], [5.873, 8.886, 7.779], [4.527, 5.175, 10.192], [0.693, 5.272, 6.917], [5.304, 10.454, 11.457], [5.671, 1.453, 12.013], [3.574, 0.929, 6.124], [9.287, 2.164, 8.716], [5.389, 2.83, 9.805], [3.861, 0.274, 7.6], [3.827, 10.12, 11.984], [2.281, 0.068, 5.612], [0.563, 9.497, 9.303], [2.289, 7.442, 13.062], [0.283, 5.21, 12.164], [3.513, 6.686, 12.24], [1.092, 6.702, 9.642], [9.063, 1.305, 10.067], [7.581, 5.201, 12.408], [2.254, 10.151, 11.644], [7.872, 6.982, 7.663], [10.147, 10.115, 5.562], [5.003, 0.852, 5.326], [6.365, 9.292, 11.92], [0.174, 8.012, 9.769], [0.218, 3.897, 7.582], [6.438, 2.474, 10.997], [0.31, 1.752, 17.723], [9.927, 5.966, 6.146], [1.153, 6.205, 8.145], [5.155, 7.625, 10.382], [7.592, 0.254, 5.336], [1.675, 8.808, 12.355], [3.555, 4.084, 8.09], [7.507, 1.415, 10.371], [2.912, 7.888, 14.442], [6.716, 5.167, 13.807], [0.849, 2.356, 11.346], [6.264, 4.364, 6.331], [3.954, 6.602, 10.694], [9.786, 10.39, 9.764], [0.421, 5.596, 10.592], [4.898, 4.13, 9.003], [9.774, 1.96, 11.37], [6.743, 2.852, 5.881], [3.355, 4.049, 6.464], [0.988, 3.723, 12.212], [0.94, 9.397, 7.714], [4.732, 4.597, 5.776], [8.635, 9.6, 5.863], [7.56, 8.43, 9.772], [4.602, 9.508, 22.859], [1.568, 3.528, 17.254], [3.235, 2.467, 19.118], [5.748, 2.485, 19.014], [9.479, 4.426, 19.254], [7.371, 0.762, 24.618], [2.073, 9.507, 22.652], [0.831, 2.509, 24.241], [7.371, 7.765, 24.63], [4.218, 7.78, 17.154], [7.37, 4.258, 24.625], [4.928, 4.263, 24.667], [4.532, 0.777, 19.393], [4.927, 7.757, 24.67], [4.606, 2.511, 22.854], [8.484, 7.796, 20.973], [8.504, 0.705, 20.971], [3.216, 4.281, 21.031], [0.675, 4.081, 20.328], [3.191, 9.641, 19.074], [6.076, 2.509, 24.247], [9.849, 9.508, 22.862], [4.545, 4.188, 19.354], [5.948, 4.234, 20.834], [7.114, 2.496, 20.563], [4.929, 0.761, 24.67], [7.322, 6.018, 22.669], [6.074, 9.508, 24.25], [0.443, 6.032, 18.684], [3.159, 7.64, 20.765], [9.656, 0.65, 19.211], [0.826, 6.009, 24.243], [1.954, 2.494, 20.607], [1.812, 9.476, 20.461], [0.64, 7.667, 20.696], [3.488, 7.759, 23.138], [6.07, 6.01, 24.25], [4.647, 4.08, 17.024], [9.549, 7.749, 16.913], [8.735, 7.761, 23.152], [8.427, 9.502, 18.998], [7.32, 9.51, 22.665], [6.938, 6.074, 20.567], [4.605, 6.011, 22.85], [10.183, 4.263, 24.672], [0.699, 0.904, 20.491], [2.124, 7.762, 24.616], [5.952, 0.77, 20.866], [9.851, 6.013, 22.857], [1.835, 5.987, 20.502], [7.065, 9.518, 20.54], [3.217, 0.746, 21.04], [3.491, 4.26, 23.135], [5.713, 9.617, 18.954], [8.443, 4.319, 21.009], [2.078, 2.512, 22.652], [5.943, 7.832, 20.742], [2.124, 4.256, 24.61], [4.53, 7.937, 19.029], [3.493, 0.759, 23.136], [8.739, 4.261, 23.15], [10.184, 0.761, 24.67], [9.853, 2.513, 22.858], [0.829, 9.507, 24.242], [8.511, 0.276, 16.16], [8.741, 0.76, 23.147], [2.124, 0.757, 24.606], [9.2, 5.116, 12.575], [9.678, 7.801, 19.282], [2.075, 6.016, 22.657], [10.182, 7.757, 24.674], [7.326, 2.515, 22.664], [2.92, 5.514, 18.855], [0.417, 2.983, 17.4], [9.889, 3.768, 17.303], [6.213, 6.235, 14.55], [1.732, 5.339, 17.535], [8.35, 6.088, 19.045], [9.726, 8.13, 15.82], [2.331, 5.933, 16.114], [0.4, 9.451, 18.947], [3.586, 0.448, 16.229], [2.811, 0.148, 15.445], [7.519, 0.128, 15.564], [1.693, 1.145, 12.038], [3.659, 6.967, 15.71], [6.886, 7.221, 14.754], [9.908, 8.506, 14.755], [5.478, 5.998, 19.093], [5.017, 5.979, 14.976], [4.16, 3.101, 14.983], [4.405, 3.616, 15.977], [4.376, 0.793, 17.025], [8.635, 2.51, 19.177], [6.538, 10.491, 14.974]]}, "structure_after_r2SCAN": {"cell_angstrom": [10.5, 10.5, 30.0], "elements": "O O O O Si O O Si Si Si O O Si O O O O Si Si O O O O O Si Si O Si O O O O O Si Si Si O Si Si Si Si O O O O O O Si O O O O O O O O O O Si Si Si O O Si O O Si O O O Si O O O O O Hf O O Hf O O O O Hf O O O O O O O Hf O Hf O Hf O O Hf O O Hf Hf Hf Hf O Hf Hf O O Hf O O Hf O O O O O O Hf Hf O Hf O O O O O Hf Hf Hf O O Hf O Hf O O Hf O O O O C O C Al O C O O C O C O Al O O O O O C O O O", "tags": "10110100000110001001000101100101011111111000110110010101111011101001000121111222212212211111221112221112111221121212212121112112121222221221122211111111111111111111111", "positions_angstrom": [[2.587, 6.983, 9.999], [8.428, 9.501, 7.472], [1.19, 2.451, 9.726], [1.033, 6.229, 12.94], [6.46, 1.243, 5.996], [7.176, 6.562, 11.7], [7.334, 5.438, 5.713], [0.918, 10.482, 6.51], [5.293, 10.36, 8.241], [8.407, 6.592, 6.171], [3.147, 2.494, 6.079], [7.117, 3.782, 11.441], [6.595, 7.915, 10.998], [2.041, 4.934, 6.049], [6.105, 4.55, 7.963], [6.341, 0.931, 7.588], [5.202, 10.424, 9.832], [0.314, 2.493, 8.323], [7.405, 8.448, 8.168], [1.894, 9.879, 10.128], [0.814, 1.424, 7.232], [8.409, 8.034, 5.341], [5.873, 8.886, 7.779], [4.536, 5.138, 10.222], [0.693, 5.272, 6.917], [5.306, 10.416, 11.451], [5.691, 1.42, 11.978], [3.574, 0.929, 6.124], [9.287, 2.164, 8.716], [5.354, 2.781, 9.753], [3.861, 0.274, 7.6], [3.842, 10.084, 12.015], [2.281, 0.068, 5.612], [0.568, 9.434, 9.304], [2.279, 7.292, 13.11], [0.261, 5.095, 12.09], [3.555, 6.644, 12.288], [1.054, 6.64, 9.651], [9.058, 1.253, 10.029], [7.579, 5.096, 12.31], [2.264, 10.058, 11.7], [7.872, 6.982, 7.663], [10.147, 10.115, 5.562], [5.003, 0.852, 5.326], [6.361, 9.249, 11.925], [0.143, 7.956, 9.777], [0.218, 3.897, 7.582], [6.434, 2.404, 10.905], [0.54, 0.743, 17.876], [9.927, 5.966, 6.146], [1.153, 6.205, 8.145], [5.128, 7.597, 10.392], [7.592, 0.254, 5.336], [1.754, 8.747, 12.53], [3.555, 4.084, 8.09], [7.494, 1.328, 10.3], [2.779, 7.406, 14.607], [6.776, 4.888, 13.723], [0.837, 2.255, 11.338], [6.264, 4.364, 6.331], [3.948, 6.557, 10.726], [9.801, 10.35, 9.728], [0.364, 5.48, 10.52], [4.898, 4.13, 9.003], [9.758, 1.874, 11.356], [6.743, 2.852, 5.881], [3.355, 4.049, 6.464], [0.979, 3.629, 12.193], [0.94, 9.397, 7.714], [4.732, 4.597, 5.776], [8.635, 9.6, 5.863], [7.544, 8.389, 9.777], [4.535, 8.328, 22.687], [1.628, 2.503, 17.037], [3.178, 1.317, 18.962], [5.689, 1.322, 18.818], [9.436, 3.242, 19.071], [7.304, -0.418, 24.447], [2.006, 8.326, 22.481], [0.764, 1.328, 24.069], [7.303, 6.584, 24.458], [4.105, 6.652, 17.099], [7.303, 3.077, 24.453], [4.86, 3.082, 24.495], [4.458, -0.385, 19.226], [4.86, 6.576, 24.498], [4.539, 1.33, 22.682], [8.429, 6.607, 20.812], [8.438, -0.465, 20.792], [3.15, 3.114, 20.852], [0.611, 2.937, 20.178], [3.12, 8.476, 18.961], [6.009, 1.329, 24.076], [9.782, 8.328, 22.69], [4.48, 3.029, 19.184], [5.88, 3.052, 20.663], [7.042, 1.33, 20.384], [4.862, -0.419, 24.498], [7.255, 4.837, 22.498], [6.007, 8.328, 24.079], [0.392, 4.889, 18.492], [3.102, 6.46, 20.642], [9.594, -0.516, 19.044], [0.758, 4.829, 24.072], [1.861, 1.306, 20.416], [1.722, 8.314, 20.308], [0.579, 6.492, 20.526], [3.421, 6.579, 22.966], [6.003, 4.83, 24.079], [4.62, 3.056, 16.799], [9.356, 6.58, 16.722], [8.668, 6.58, 22.98], [8.363, 8.315, 18.851], [7.253, 8.33, 22.494], [6.892, 4.894, 20.398], [4.538, 4.831, 22.679], [10.116, 3.082, 24.5], [0.618, -0.3, 20.381], [2.057, 6.582, 24.445], [5.878, -0.384, 20.699], [9.784, 4.832, 22.686], [1.781, 4.815, 20.328], [6.998, 8.354, 20.374], [3.149, -0.398, 20.874], [3.424, 3.08, 22.964], [5.647, 8.467, 18.801], [8.385, 3.139, 20.833], [2.01, 1.331, 22.481], [5.9, 6.661, 20.602], [2.057, 3.076, 24.438], [4.467, 6.775, 18.932], [3.426, -0.421, 22.964], [8.672, 3.081, 22.978], [10.117, -0.42, 24.498], [9.786, 1.332, 22.686], [0.762, 8.326, 24.071], [8.794, -0.451, 16.717], [8.674, -0.42, 22.976], [2.057, -0.423, 24.435], [9.189, 5.028, 12.516], [9.612, 6.627, 19.117], [2.007, 4.835, 22.485], [10.115, 6.577, 24.502], [7.259, 1.335, 22.492], [2.871, 4.39, 18.673], [0.533, 1.905, 17.327], [9.937, 2.57, 17.156], [6.062, 5.764, 14.523], [1.704, 4.32, 17.312], [8.304, 4.897, 18.881], [9.416, 7.134, 15.693], [2.214, 5.008, 15.887], [0.33, 8.286, 18.777], [3.105, -0.376, 16.14], [2.18, -0.376, 15.452], [7.799, -0.341, 16.111], [1.66, 1.043, 12.054], [3.481, 6.143, 15.574], [6.596, 6.756, 14.967], [9.497, 7.685, 14.692], [5.431, 4.833, 18.95], [4.864, 5.328, 14.728], [3.946, 2.306, 14.71], [4.266, 2.702, 15.737], [4.058, -0.326, 16.828], [8.562, 1.344, 19.001], [6.837, 10.265, 15.502]]}, "run_times": ["melt and quench of 2 cells with the learned potential PET-MAD, 64 runs (167 atoms): 2,160 to 5,905 s each on 4 vCPUs (AMD EPYC, Intel Xeon).", "r²SCAN relaxation, 125 runs (167 atoms): 148 to 845 s each on 16 vCPUs (AMD EPYC, Intel Xeon).", "HSE06 single point, 4 runs (167 atoms): 375 to 515 s each on 16 vCPUs (AMD EPYC)."]}